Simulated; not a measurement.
{"material": "amorphous Hf₆₁Nb₃₄Si₅ oxide", "nominal_atomic_percent": {"Hf": 19.24, "Nb": 10.73, "O": 68.45, "Si": 1.58}, "how_its_cells_were_made": "The learned potential PET-MAD-S 1.6 cooled 6 melts of about 100 atoms (starting temperature 4200 to 4500 K) at 92 to 99 K/ps, with its pressure corrected to DFT's, to 45% of their starting temperature, and then to 300 K in a few ps. VASP, in r²SCAN+rVV10 without spin, then relaxed each glass's atoms and volume at 0 K. Springs kept the hot anions from pairing. So fast a quench leaves more disorder than a real glass has, and the composition may really crystallise or unmix.", "cell": "Number 3 of 6. One cell's values scatter about the glass's.", "atoms_in_the_cell": {"Hf": 19, "Nb": 10, "O": 67, "Si": 2}, "structure": {"method": "A learned potential's quench, last relaxed in r²SCAN+rVV10 by our DFT code.", "cubic_cell_side_angstrom": 10.778, "positions_angstrom": {"Hf": [[1.91, 9.73, 6.21], [4.39, 7.78, 5.03], [6.91, 4.84, 5.05], [3.49, 4.1, 5.53], [3.59, 0.12, 0.3], [7.66, 7.96, 5.4], [9.92, 2.41, 7.04], [7.01, 1.15, 1.91], [2.76, 1.95, 8.0], [0.89, 4.34, 10.6], [8.34, 3.45, 10.64], [6.17, 2.88, 7.5], [2.07, 9.38, 2.61], [2.23, 8.05, 9.52], [9.55, 2.69, 3.43], [10.31, 8.41, 0.74], [9.98, 10.11, 4.24], [7.57, 1.07, 5.26], [3.31, 5.21, 8.77]], "Nb": [[2.14, 2.49, 2.31], [4.97, 10.13, 8.0], [2.47, 5.84, 3.01], [8.24, 10.31, 9.84], [4.37, 1.07, 4.82], [9.96, 6.43, 3.38], [5.02, 2.79, 10.65], [10.2, 8.37, 7.8], [0.25, 1.09, 9.82], [5.86, 5.62, 1.37]], "O": [[1.9, 6.01, 10.02], [9.81, 4.73, 10.44], [3.81, 5.84, 4.62], [5.67, 0.98, 6.43], [9.34, 8.2, 4.2], [3.77, 10.14, 4.66], [0.63, 1.97, 3.18], [3.31, 0.05, 7.24], [10.63, 9.37, 6.19], [4.58, 4.66, 10.3], [1.38, 9.16, 8.12], [7.25, 5.12, 0.27], [9.95, 4.61, 3.1], [8.02, 1.11, 0.06], [5.36, 8.94, 6.69], [9.68, 2.41, 9.13], [0.11, 6.68, 7.21], [1.94, 3.52, 9.06], [8.45, 8.72, 10.66], [2.09, 0.7, 9.67], [1.84, 8.85, 0.58], [5.39, 0.88, 0.6], [7.1, 4.47, 7.02], [10.32, 10.49, 0.04], [6.64, 10.34, 8.84], [3.88, 5.63, 1.87], [6.66, 2.99, 9.46], [8.03, 9.97, 5.36], [9.81, 1.32, 5.33], [2.26, 0.46, 1.81], [0.8, 6.09, 4.72], [3.27, 2.37, 0.56], [4.17, 3.66, 7.62], [2.37, 3.97, 3.85], [0.94, 6.85, 2.3], [5.87, 7.5, 1.29], [4.52, 1.47, 9.03], [9.51, 10.31, 8.46], [9.26, 7.02, 1.79], [3.06, 7.77, 3.38], [10.58, 4.14, 6.36], [8.51, 6.07, 4.81], [6.89, 9.93, 1.79], [2.96, 2.1, 5.88], [5.9, 8.5, 3.76], [10.75, 9.46, 2.41], [0.55, 2.33, 0.43], [3.67, 7.06, 8.51], [0.01, 7.83, 9.62], [3.7, 1.96, 3.32], [3.96, 9.48, 9.54], [8.49, 2.8, 1.75], [7.94, 1.88, 7.11], [8.63, 0.73, 3.27], [8.0, 3.1, 4.64], [8.46, 7.97, 7.24], [5.35, 3.39, 5.32], [2.19, 5.1, 6.81], [0.76, 1.39, 7.69], [6.07, 6.67, 5.61], [6.06, 1.06, 3.83], [1.66, 4.32, 1.65], [4.24, 9.53, 1.79], [5.97, 3.11, 1.41], [2.72, 8.04, 6.05], [6.42, 5.29, 3.04], [1.26, 10.21, 4.33]], "Si": [[0.69, 5.52, 6.25], [5.72, 8.89, 2.17]]}}, "density": {"method": "The volume that VASP's r²SCAN+rVV10 gave after the learned potential's quench.", "known_error": "It was 4% from the measured density (root mean square) in 45 oxide glasses and dense films.", "g_per_cm3": 7.23}, "thermal_conductivity": {"method": "Calculated by the harmonic theory of Allen and Feldman, in r²SCAN+rVV10 without spin, by our plane-wave PAW DFT code. That relaxed the cell's atoms again at its volume, to 0.003 eV/Å, and found its force constants by perturbation theory, at 500 eV and Γ. They were interpolated to 4×4×4 wavevectors, with the long-ranged forces of the Born charges. A mode's diffusivity sums its couplings to the others by the heat flux, and we gave that sum's delta function a Gaussian's standard deviation of 1.2 meV, which is four spacings of the lower half of the modes. The modes have Bose–Einstein statistics, and the structure is frozen at every temperature. Anharmonicity, the long free paths of sound waves, any electrons' heat and a film's interfaces are left out.", "known_error": "It usually reads low, and it failed its check on films. For about 55 bulk oxide glasses at room temperature, it gave a median 0.8 of the measured value, and 0.65 to 1.1 for eight in ten. About a quarter of those were measured as diffusivities, which we multiplied by our own heat capacities. For 19 oxide and nitride films the median was 0.8 too, but that range was 0.5 to 1.6, and it predicted the changes between one laboratory's films no better than assuming none. In–Zn and In–Ga–Zn oxides read 0.45 to 0.75, and no oxide of Hf or Zr could be checked. Other temperatures are nearly unchecked, and the cold values can be much lower still, as Si₃N₄'s was at 100 K.", "cautions": ["Some of these results are doubtful; see the notes after them."], "at_300_k_w_per_m_k": 0.772, "along_x_y_and_z_at_300_k_w_per_m_k": [0.755, 0.797, 0.762], "by_temperature_w_per_m_k": {"100 K": 0.383, "150 K": 0.525, "200 K": 0.632, "250 K": 0.712, "300 K": 0.772, "400 K": 0.85, "500 K": 0.895, "600 K": 0.923}, "notes_on_the_results": {"cautions": ["In this cell, some interpolated modes away from Γ are imaginary, and are left out."]}}, "dielectric_response": {"method": "Perturbation theory in r²SCAN+rVV10 by our DFT code, on a shifted 2×2×2 mesh, with the ions' part from the harmonic modes at Γ. One soft mode can dominate that part in a cell.", "known_error": "These weren't themselves checked against measurements. In 356 oxide cells both constants were a median 2% above those of a method in VASP, whose static constant erred by about 25% against measured oxides. That one was 1.6 to 1.8 times too high for five of nine films with much La or Zr, and only 0.4 to 0.6 of the four highest measured constants, those of Nb₂O₅, SrTa₂O₆, LaLuO₃ and a bismuth borate.", "electronic_dielectric_constant": 4.37, "static_dielectric_constant": 19.6, "mean_born_charges_e": {"Hf": 5.1, "Nb": 5.85, "O": -2.44, "Si": 4.02}}, "run_times": ["r²SCAN+rVV10 relaxation, perturbation theory with a field and Allen–Feldman sums in our DFT code (98 atoms): 683 s on 16 vCPUs (AMD EPYC)."]}